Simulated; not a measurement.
{"formula": "Ba3Zr2O7", "space_group": "I4/mmm", "property": "point defect", "of": {"defect": "interstitial Zr"}, "method": {"name": "HSE06 supercell at one k-point, with the atoms held where r²SCAN left them after a search in PBEsol, and corrected for its size", "program": "VASP 6.6.1, with our DFT code for the band gap and the permittivities, and pydefect 0.10.1 for the correction", "known_error": "This sort of defect wasn't checked systematically, but donors' levels deeper than 0.1 eV were 0.3 eV from measured ones on average, and anion vacancies' 0.5 eV."}, "notes": ["Charges from +4 to +2 were calculated, in a supercell of 108 atoms whose images lie 12.6 Å apart. There, at one mean-value k-point, away from Γ, VASP relaxed eight defect structures with PBEsol, and then, with r²SCAN, the best at each charge that the defect held. A relaxation stops, often at its first step in the second functional, once it is predicted to gain under 4 meV more in the first or 8 meV in the second, and that gain is counted. One that runs out of steps may have up to 50 meV left. The size correction (after Kumagai and Oba) uses a static permittivity of 24 to 45 by axis.", "Where Zr has a partly filled d or f shell, its levels are less sure, since its structures and spins come from semilocal functionals, and a hybrid too can misplace such a shell.", "Only its likeliest places were calculated, so a lower one may have been missed. Only the nearest neighbours are listed, so longer bonds may be left out.", "The remaining notes are on the crystal's structure and ground state.", "The gap in r²SCAN is typically 20 to 30% too narrow, by our tests."], "caution": "Some of these results are doubtful; see the notes after them.", "structure": {"cell": {"a": 4.204, "c": 21.853}, "sites": [["Ba", "2a", 0, 0, 0], ["Ba", "4e", 0, 0, 0.186], ["Zr", "4e", 0, 0, 0.4027], ["O", "2b", 0, 0, 0.5], ["O", "4e", 0, 0, 0.307], ["O", "8g", 0, 0.5, 0.0962]], "relaxed_in": "r²SCAN", "starting_structure": "a calculated one from the Materials Project"}, "values": {"host_band_gap_eV": 4.68, "stable_charges": null, "transition_levels": [{"charges": "+4/+3", "above_valence_band_eV": null, "below_conduction_band_eV": null}, {"charges": "+3/+2", "above_valence_band_eV": null, "below_conduction_band_eV": null}, {"charges": "+2/+1", "above_valence_band_eV": null, "below_conduction_band_eV": null}, {"charges": "+1/0", "above_valence_band_eV": null, "below_conduction_band_eV": null}]}, "ground_state": {"method": "r²SCAN", "program": "our DFT code", "energy_above_hull_meV_per_atom": 0, "magnetic_order": "none"}, "notes_on_the_results": {"notes": ["VASP then ran HSE06 on two of the defect's structures and on the perfect cell, with the atoms held. Those are the states that were stable in r²SCAN or might become so, with any other spin that lay lowest in PBEsol but that neither of the two could hold, and the hybrid hasn't tested any other charge. The valence-band top is the perfect cell's highest level, moved by r²SCAN's step from its k-point to the true top, and the gap of 4.7 eV is HSE06's by our DFT code.", "As the Fermi level rises through the gap, the defect's charge seems to go from +4 to +3, then +2, then +1, then 0. (+4/+3) isn't settled: at a charge of +3, the study in r²SCAN, with self-interaction taken out, traps its electron, and the hybrid binds it less than that study does, and by under 0.6 eV if at all, on a structure from that study. (+3/+2) isn't settled: at a charge of +3, the study in r²SCAN, with self-interaction taken out, traps its electron, and the hybrid binds it less than that study does, and by under 0.6 eV if at all, on a structure from that study. (+2/+1) isn't settled: at a charge of +2, a further electron may well be held like the one before it, but this method can't show by how much. (+1/0) isn't settled: at a charge of +1, a further electron may well be held like the one before it, but this method can't show by how much. It isn't known whether the defect can turn negative.", "Counting from the valence-band top, the study from r²SCAN's energies, in the same gap, has (+4/+3) at 4.02 eV; (+3/+2) not settled; (+2/+1) not settled; (+1/0) not settled. That study's energy at a charge of +3 isn't plain r²SCAN's, whose self-interaction tends to spread a carrier. The trapped electron's energy is taken from its orbital, as calculated in the same structure without that carrier. Not all of that study's levels are settled.", "At a charge of +4, it has 4 O at 1.98 Å.", "With self-interaction taken out, the study in r²SCAN traps an electron 0.66 eV from the conduction-band bottom, at a charge of +3. Methods can differ by half an eV or more on such a carrier, even on one structure.", "These further numbers aren't settled. A state at a charge of +3 isn't counted, since a carrier is bound less than in r²SCAN with its self-interaction taken out. If it is counted, then by HSE06's own states, at +4 and +3, (+4/+3) lies 0.17 eV below the conduction-band bottom.", "HSE06 often makes so wide a gap too narrow, by a few tenths of an eV or, in the widest, by over 2 eV, so levels may lie further from one edge or both than is given, and one just inside the true gap may be missed."]}, "run_times": {"this_property": ["Our DFT code, r²SCAN single point (12 atoms, 64 k-points): 7 s on 4 vCPUs (Intel Xeon 6975P-C).", "Our DFT code, HSE06 single point with band energies (12 atoms, 25 k-points, bands at 5 k-points): 49 s on 16 vCPUs (AMD EPYC).", "Our DFT code, r²SCAN single point with band energies (12 atoms, 147 k-points, bands at 4 k-points): 11 s on 4 vCPUs (AMD EPYC).", "Our DFT code, r²SCAN DFPT Γ-point phonons, permittivity and Born charges with their ground state (12 atoms, 64 k-points, further k-points of its own for the field's response): 58 s on 4 vCPUs (AMD EPYC).", "pydefect, finite-size charge corrections, 19 runs: 2 to 5 s each on 4 vCPUs, summing to 55 s.", "Its runs, timed or not, include those on the perfect crystal, and the semilocal search for the defect's structures."]}}